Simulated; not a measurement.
{"material": "amorphous Mg₅₆Cu₂₃P₂₁", "family": "amorphous metals", "design": {"base": "Mg", "second": "P", "second_percent": 21, "third": "Cu", "third_percent": 23, "fourth": null, "fourth_percent": 0}, "nominal_atomic_percent": {"Cu": 23.0, "Mg": 56.0, "P": 21.0}, "method": "One cell of this glass, which learned potentials quenched from the melt and DFT then relaxed. One cell's values scatter about the glass's. So fast a quench leaves more disorder than a real glass has, and the composition may really crystallise or unmix. VASP then calculated the cells in r²SCAN at one k-point, without spin. A cell counts as relaxed if no force is over 0.15 eV/Å. For the moduli, our DFT code relaxed the atoms of this cell further, to a tolerance of 0.01 eV/Å, in r²SCAN at one k-point, at VASP's volume and with spin treated as in VASP. Atoms moved by up to 1.12 Å, so the moduli are of a slightly different structure from the other values'. Our DFT code then relaxed the atoms again under each of six strains, at ±1%. A cell gives no moduli if an atom then moves by over 0.15 Å. One k-point is coarse for a metal, so a finer mesh could move the moduli either way. The moduli are Voigt's averages, an upper bound. Neighbours are counted within the mean of their solid-angle shells (but within 0.4 Å of the sum of their covalent radii for a pair of B or P with B, Si, P or Ge), and their means are over the atoms. The mean bond length averages each kind of bond's median. The formation energy is from the elements' crystals and molecules, whose runs had their own cutoff and k-meshes, with no correction.", "check_against_measurements": {"summary": "Against measurements on amorphous metals, this method's mean error, and its root-mean-square error in a change, were: density 3% high and 9% (31 cases); Young's modulus 9% low and 17% (58 cases, and 2 with no value). Over amorphous materials of all sorts, they were 1% high and 2% for 50 bond lengths, and 1% high and 13% for 53 coordination numbers. No formation energy or thermal conductivity was compared. Magnetisations were compared almost only for alloys rich in Fe, Co and Ni. The spins start parallel, so a dilute alloy can keep a moment here and really be no ferromagnet, as Co₄₅Y₅₅ did, with 0.12 T. Moduli for which DFT relaxed the atoms under strain, as here, weren't compared with measurements. In those that were, a learned potential proposed how the atoms shift, which relaxes them less fully, and so gives stiffer values. So this record's method is probably further below measured moduli, on average, than that comparison shows.", "properties": {"density": {"bar": "missed, with an error in a change of 9%, against a bar of 5.5% and 80% for predicting no change", "least_change_taken_as_resolved": "10%"}, "Young's modulus": {"bar": "unchecked", "least_change_taken_as_resolved": "22%"}}}, "caution": "Some of these results are doubtful; see the notes after them.", "atoms_in_the_cell": {"Cu": 23, "Mg": 56, "P": 21}, "density_g_per_cm3": 3.163, "youngs_modulus_gpa": 54.317, "mean_coordination": 10.72, "mean_bond_length_angstrom": 2.852, "formation_energy_ev_per_atom": -0.314, "bulk_modulus_gpa": 58.106, "shear_modulus_gpa": 20.204, "failures": [], "structure_from_the_learned_potential": {"cubic_cell_side_angstrom": 12.253, "positions_angstrom": {"Cu": [[9.209, 3.364, 0.703], [10.064, 4.593, 2.764], [2.375, 2.647, 3.023], [12.03, 4.783, 4.179], [0.126, 2.324, 11.689], [7.548, 9.147, 1.991], [0.419, 12.151, 11.763], [6.221, 6.939, 1.153], [11.416, 6.571, 2.137], [9.115, 5.101, 9.979], [7.629, 3.565, 11.073], [3.817, 6.819, 1.798], [3.81, 4.664, 0.5], [0.132, 8.565, 1.045], [7.616, 6.145, 11.473], [4.552, 8.742, 0.472], [11.488, 4.793, 9.809], [1.087, 6.555, 5.604], [2.944, 12.191, 2.773], [6.495, 5.026, 9.482], [1.577, 1.155, 1.176], [3.157, 11.622, 0.383], [1.789, 3.495, 0.809]], "Mg": [[7.162, 0.92, 5.437], [9.901, 4.984, 7.492], [10.655, 7.231, 11.042], [4.87, 6.503, 11.228], [5.344, 8.451, 3.058], [0.315, 2.746, 8.366], [6.021, 0.393, 9.101], [1.195, 0.909, 4.495], [11.49, 4.722, 0.238], [8.542, 10.868, 10.108], [9.706, 9.03, 7.083], [4.934, 3.171, 10.741], [0.603, 8.279, 3.61], [2.141, 3.945, 5.222], [7.762, 3.101, 8.41], [9.624, 0.654, 7.284], [8.797, 2.337, 3.079], [4.436, 4.557, 2.926], [7.021, 8.765, 11.724], [11.422, 10.951, 5.212], [0.293, 11.177, 2.017], [1.614, 9.834, 11.367], [8.727, 6.42, 1.617], [1.942, 4.25, 10.666], [4.874, 3.674, 7.677], [10.429, 6.71, 4.666], [11.965, 2.757, 2.362], [1.614, 5.48, 2.553], [10.93, 10.221, 11.844], [3.491, 6.717, 4.718], [8.458, 11.457, 3.137], [6.624, 4.29, 1.004], [7.836, 8.725, 4.572], [1.887, 6.898, 0.021], [11.097, 2.608, 5.318], [4.253, 1.913, 1.342], [5.975, 6.458, 6.637], [10.437, 0.773, 0.7], [4.416, 1.913, 4.505], [4.387, 11.053, 4.674], [2.202, 9.099, 6.184], [6.468, 10.459, 6.896], [12.178, 11.518, 9.248], [2.704, 9.474, 1.962], [0.344, 8.382, 8.485], [10.13, 2.644, 10.479], [2.455, 1.184, 10.834], [2.152, 5.693, 7.923], [5.555, 11.155, 1.507], [7.439, 1.201, 0.087], [4.413, 10.365, 10.68], [7.73, 4.802, 4.593], [4.381, 8.547, 8.277], [10.134, 8.938, 2.181], [2.593, 0.304, 7.622], [7.957, 7.348, 9.083]], "P": [[8.449, 6.878, 6.379], [8.467, 0.97, 9.519], [0.0, 4.679, 6.525], [0.814, 6.435, 9.993], [2.362, 10.116, 8.707], [6.51, 1.015, 2.938], [8.483, 10.846, 0.507], [12.214, 0.591, 6.927], [8.669, 10.979, 5.769], [8.706, 2.83, 6.039], [6.475, 9.684, 9.282], [4.591, 6.118, 8.733], [5.109, 4.488, 5.297], [2.857, 2.691, 8.793], [1.848, 10.67, 4.192], [11.892, 8.49, 5.999], [4.985, 0.546, 11.457], [10.823, 0.529, 3.35], [5.012, 0.388, 6.663], [10.445, 9.364, 9.463], [5.015, 8.707, 5.64]]}}, "structure_relaxed_by_dft": {"cubic_cell_side_angstrom": 12.216, "positions_angstrom": {"Cu": [[9.14, 3.367, 0.632], [10.115, 4.589, 2.788], [2.402, 2.624, 3.027], [12.022, 4.831, 4.224], [0.102, 2.176, 11.675], [7.494, 9.16, 2.016], [0.532, 11.957, 11.767], [6.151, 6.893, 1.189], [11.44, 6.557, 2.07], [9.05, 5.003, 9.992], [7.59, 3.185, 10.892], [3.724, 6.872, 1.773], [3.714, 4.658, 0.539], [0.125, 8.552, 1.015], [7.725, 6.21, 11.5], [4.461, 8.795, 0.398], [11.441, 4.794, 9.711], [1.105, 6.575, 5.687], [2.97, 12.109, 2.78], [6.476, 4.979, 9.659], [1.541, 1.089, 1.245], [3.148, 11.535, 0.353], [1.744, 3.403, 0.761]], "Mg": [[7.168, 0.929, 5.414], [9.959, 5.028, 7.441], [10.54, 7.171, 10.968], [4.781, 6.493, 11.256], [5.281, 8.485, 3.011], [0.38, 2.734, 8.303], [5.901, 0.936, 9.065], [1.189, 0.865, 4.421], [11.407, 4.631, 0.205], [8.447, 10.881, 10.055], [9.636, 9.024, 7.057], [4.78, 3.185, 10.767], [0.656, 8.156, 3.606], [2.246, 3.962, 5.206], [7.803, 3.2, 8.297], [9.615, 0.673, 7.251], [8.821, 2.355, 3.045], [4.58, 4.636, 2.9], [7.006, 8.737, 11.732], [11.384, 10.919, 5.198], [0.244, 11.158, 2.076], [1.736, 9.672, 11.233], [8.611, 6.358, 1.772], [1.83, 4.178, 10.603], [4.847, 3.684, 7.696], [10.346, 6.77, 4.578], [11.957, 2.723, 2.37], [1.627, 5.32, 2.535], [10.922, 10.176, 11.745], [3.501, 6.742, 4.728], [8.412, 11.43, 3.137], [6.601, 4.312, 0.734], [7.703, 8.751, 4.614], [1.748, 6.753, 0.063], [11.103, 2.614, 5.281], [4.213, 1.881, 1.361], [5.961, 6.488, 6.639], [10.444, 0.724, 0.689], [4.459, 1.911, 4.441], [4.344, 11.033, 4.685], [2.168, 9.051, 6.173], [6.438, 10.527, 7.002], [0.0, 11.433, 9.235], [2.635, 9.469, 1.916], [0.293, 8.333, 8.413], [10.147, 2.601, 10.405], [2.428, 1.167, 10.86], [2.223, 5.798, 7.909], [5.497, 11.154, 1.612], [7.369, 1.124, 0.271], [4.493, 10.426, 10.551], [7.724, 4.853, 4.623], [4.36, 8.476, 8.237], [10.071, 8.927, 2.146], [2.602, 0.278, 7.604], [7.975, 7.271, 9.08]], "P": [[8.422, 6.858, 6.36], [8.41, 1.029, 9.441], [0.097, 4.645, 6.512], [0.8, 6.417, 9.952], [2.38, 10.047, 8.615], [6.561, 1.071, 2.916], [8.514, 10.815, 0.5], [12.206, 0.598, 6.897], [8.622, 10.978, 5.778], [8.71, 2.859, 5.967], [6.498, 9.485, 9.276], [4.639, 6.059, 8.76], [5.063, 4.53, 5.326], [2.878, 2.61, 8.806], [1.789, 10.586, 4.157], [11.809, 8.481, 5.948], [4.962, 0.576, 11.44], [10.739, 0.508, 3.349], [4.999, 0.447, 6.63], [10.397, 9.377, 9.405], [5.066, 8.727, 5.602]]}}, "notes_on_the_results": {"known_limit": "A later test found that the cells of amorphous Mg₅₆Cu₂₃P₂₁ have partly unmixed. On average, Cu is 36% of the atoms in a cell's richer half and 8% in the other, where a random mix would give about 30% and 16%. The means over the cells may therefore depend on their size, and needn't be a uniform film's."}, "run_times": ["tight r²SCAN relaxation in our DFT code, 6 runs (100 atoms): 38 to 133 s each on 16 vCPUs (AMD EPYC, Intel Xeon).", "r²SCAN relaxations in our DFT code at a strain of each sign, 17 runs (100 atoms): 44 to 161 s each on 16 vCPUs (AMD EPYC, Intel Xeon)."]}